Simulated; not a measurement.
{"formula": "SrPdIn3", "space_group": "Pnma", "property": "electric field gradients and quadrupole couplings", "method": {"name": "r²SCAN", "program": "our DFT code", "known_error": "In our tests on 74 crystals, 83 quadrupole couplings of various elements lay typically 10% from the measured ones, and within 25% four times in five, though small ones can be far off."}, "notes": ["The gradients are for atoms at rest. Vzz is the tensor's principal value of largest size. A coupling is the size of eQVzz/h, for the isotope's tabulated quadrupole moment Q (Stone, IAEA, INDC(NDS)-0833, 2021). A site's number counts its element's sites in the structure's order.", "Spin–orbit coupling is left out, which can move the gradients at and beside In. In our tests it moved some heavy elements' by next to nothing, and Bi's in Bi₂Se₃ by over half.", "The gradient at Pd is what is left of large parts that cancel. In our repeats of gradients over 0.3 × 10²¹ V/m² that passed our other checks, our DFT code's and VASP's sizes differed by over a quarter at 3 of 36 sites of Pd and 12 of 55 of Pt."], "caution": "Some of these results are doubtful; see the notes after them.", "structure": {"cell": {"a": 9.113, "b": 4.559, "c": 12.035}, "sites": [["Sr", "4c", 0.1912, 0.25, 0.0045], ["Pd", "4c", 0.1095, 0.25, 0.3585], ["In", "4c", 0.0576, 0.25, 0.5866], ["In", "4c", 0.3591, 0.25, 0.714], ["In", "4c", 0.3919, 0.25, 0.293]], "relaxed_in": "r²SCAN", "starting_structure": "a calculated one from the Alexandria database"}, "values": {"sites": {"Sr": {"Vzz_1e21_V_per_m2": 3.45, "asymmetry": 0.66, "isotope": "87Sr", "quadrupole_coupling_size_MHz": 25.5, "highest_NQR_line_MHz": 4.09}, "Pd": {"Vzz_1e21_V_per_m2": 0.81, "asymmetry": 0.42, "isotope": "105Pd", "quadrupole_coupling_size_MHz": 12.9, "highest_NQR_line_MHz": 3.74}, "In1": {"Vzz_1e21_V_per_m2": 6.59, "asymmetry": 0.84, "Vzz_axis": "at 56° to its shortest bond (to Pd)", "isotope": "115In", "quadrupole_coupling_size_MHz": 123, "highest_NQR_line_MHz": 19.3}, "In2": {"Vzz_1e21_V_per_m2": -7.47, "asymmetry": 0.8, "Vzz_axis": "at 52° to its shortest bond (to Pd)", "isotope": "115In", "quadrupole_coupling_size_MHz": 139, "highest_NQR_line_MHz": 22.0}, "In3": {"Vzz_1e21_V_per_m2": -18.8, "asymmetry": 0.25, "Vzz_axis": "towards a neighbouring Pd", "isotope": "115In", "quadrupole_coupling_size_MHz": 350, "highest_NQR_line_MHz": 58.1}}}, "ground_state": {"method": "r²SCAN", "program": "our DFT code", "energy_above_hull_meV_per_atom": 27, "magnetic_order": "none"}, "notes_on_the_results": {"notes": ["By Löwdin's projections, In1's p orbital along the axis of Vzz holds 0.65 electrons, and the two across it 0.72 each on average; In2's p orbital along the axis of Vzz holds 0.78 electrons, and the two across it 0.66 each on average; In3's p orbital along the axis of Vzz holds 0.79 electrons, and the two across it 0.60 each on average. These counts move charge from anions to cations, so they compare only between sites with like neighbours, and to about 0.03 electron. In our tests an imbalance of under 0.2 electron followed the gradient poorly.", "At Sr and Pd, a coarser mesh of k-points may change the gradient by up to a quarter, or by 0.04 × 10²¹ V/m² where it is small.", "Where the asymmetry is near 1, Vzz's sign and axis say little.", "The remaining notes are on the crystal's structure and ground state.", "Learned potentials relaxed some other structures of this formula and put them higher, and DFT didn't calculate them, so one may still be lower."]}, "run_times": {"this_property": ["Our DFT code, r²SCAN single point with electric field gradients, 2 runs (20 atoms): 15 s (168 k-points) and 34 s (400 k-points) on 16 vCPUs (AMD EPYC).", "Our DFT code, r²SCAN single point (20 atoms, 168 k-points): 26 s on 16 vCPUs (AMD EPYC).", "Together these used 20 vCPU-minutes."]}}